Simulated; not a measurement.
{"formula": "RbK3Cu2As2", "space_group": "Pm", "property": "Bader charges", "method": {"name": "r²SCAN+rVV10, with Bader's analysis of the density", "program": "our DFT code", "known_error": "In our tests on over 100 crystals, our DFT code's and VASP's mean charges of an element differed by 0.01 e in the median, and by about 0.3 e at most, in perchlorates, where our DFT code's match a calculation with all the electrons."}, "notes": ["A Bader charge is not an oxidation state: in a salt it's usually smaller, and in an alloy it also counts how the atoms share the space.", "Our own script averages the atoms' charges, and gives any maximum of the density on a bond between two like atoms of a non-metal or metalloid to those atoms.", "The remaining notes are on the crystal's structure and ground state.", "The gap in r²SCAN+rVV10 is typically 20 to 30% too narrow, by our tests."], "structure": {"cell": {"a": 6.127, "b": 5.839, "c": 6.495, "beta": 106.39}, "sites": [["Rb", "1a", 0, 0, 0], ["K", "1a", 0.3465, 0, 0.6721], ["K", "1b", 0.0732, 0.5, 0.3583], ["K", "1b", 0.731, 0.5, 0.6881], ["Cu", "2c", 0.5415, 0.2514, 0.1822], ["As", "1a", 0.7665, 0, 0.4297], ["As", "1b", 0.3123, 0.5, 0.9354]], "relaxed_in": "r²SCAN+rVV10", "starting_structure": "a calculated one from the Open Quantum Materials Database"}, "values": {"mean_charges_e": {"Rb": 0.7, "K": 0.74, "Cu": -0.15, "As": -1.31}, "mean_basin_volumes_Å3": {"Rb": 28.2, "K": 22.7, "Cu": 24.1, "As": 39.3}}, "ground_state": {"method": "r²SCAN+rVV10", "program": "our DFT code", "energy_above_hull_meV_per_atom": 4, "magnetic_order": "none"}, "run_times": {"this_property": ["Our DFT code, r²SCAN+rVV10 single point with Bader charges (8 atoms, 180 k-points): 56 s on 4 vCPUs (Intel Xeon)."]}}